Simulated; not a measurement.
{"formula": "C8H10", "space_group": "P2_1/c", "property": "band gap", "method": {"name": "HSE06, without phonons or spin–orbit coupling, but for the values that name the coupling", "program": "dft", "known_error": "In our tests on crystals of molecules or rare-gas atoms, HSE06's gap was 2 to 4.6 eV narrower than our G₀W₀'s and 3.8 narrower than one measured band gap, though 0.3 above one edge of absorption."}, "notes": ["HSE06's band edges were sought on its k-mesh, at points where the ground state's bands lie at or near their edges, and where its own levels pointed to a narrower gap. So a place that symmetry doesn't fix is usually taken from those bands, and is only rough.", "Coordinates of k are in the reciprocal axes of the conventional cell."], "structure": {"cell": {"a": 5.417, "b": 14.311, "c": 8.666, "beta": 115.91}, "sites": [["C", "4e", 0.012, 0.1162, 0.4154], ["C", "4e", 0.0401, 0.1786, 0.165], ["C", "4e", 0.1549, 0.1654, 0.3416], ["C", "4e", 0.1855, 0.5955, 0.7112], ["C", "4e", 0.2204, 0.6436, 0.4412], ["C", "4e", 0.2481, 0.5817, 0.1885], ["C", "4e", 0.3396, 0.6537, 0.6332], ["C", "4e", 0.3632, 0.5959, 0.3649], ["H", "4e", 0.0252, 0.1205, 0.8341], ["H", "4e", 0.1007, 0.1055, 0.5528], ["H", "4e", 0.1543, 0.2162, 0.1085], ["H", "4e", 0.1769, 0.5217, 0.6768], ["H", "4e", 0.2835, 0.6011, 0.851], ["H", "4e", 0.3346, 0.7271, 0.6676], ["H", "4e", 0.363, 0.5442, 0.1323], ["H", "4e", 0.3569, 0.1937, 0.4219], ["H", "4e", 0.4331, 0.069, 0.0551], ["H", "4e", 0.4448, 0.1324, 0.8111]], "relaxed_in": "r²SCAN+rVV10", "starting_structure": "a measured one from the Crystallography Open Database"}, "values": {"band_gap_eV": 5.24, "gap_type": "indirect", "valence_top_at": "near k = (0.25, 0, −0.39)", "conduction_bottom_at": "Γ", "least_direct_gap_eV": 5.27, "least_direct_gap_at": "Γ", "band_gap_with_spin_orbit_eV": 5.24}, "ground_state": {"method": "r²SCAN+rVV10", "program": "dft", "energy_above_hull_meV_per_atom": 100, "band_gap_eV": 4.47, "magnetic_order": "none"}, "notes_on_the_results": {"notes": ["Spin–orbit coupling doesn't change the gap in r²SCAN on this structure, and so is taken not to change HSE06's.", "The remaining notes are on the crystal's structure and ground state.", "Its volume ends 9% smaller than in the measured structure from which it began. The calculation leaves out thermal and zero-point expansion."]}, "run_times": {"this_property": ["HSE06 single point with band energies (72 atoms, 12 k-points, bands at 8 k-points): 23 s on 32 vCPUs (Intel Xeon).", "r²SCAN single point, 2 runs (72 atoms): 7 s (24 k-points) and 14 s (72 k-points) on 16 vCPUs (AMD EPYC).", "r²SCAN single point with band energies, 2 runs (72 atoms, 24 k-points): 18 s (bands at 31 k-points) and 24 s (bands at 87 k-points) on 16 vCPUs.", "r²SCAN+SOC single point with band energies (72 atoms, 24 k-points, with a search for the band edges over many further k-points): 25 s on 16 vCPUs (AMD EPYC).", "Together these used 36 vCPU-minutes.", "Of these, the runs added for a study of the band edges with spin–orbit coupling (methods run: r²SCAN, r²SCAN+SOC) used 23 vCPU-minutes.", "A calculation may also rest on runs that weren't added for it."]}}